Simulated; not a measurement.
{"formula": "C14H20Cl2N2Na2O7S2", "space_group": "C2", "property": "refractive index and optical absorption", "method": {"name": "r²SCAN+rVV10 by independent particles, moved to HSE06's gap, without excitons, local fields, phonons or spin–orbit coupling", "program": "dft", "known_error": "In our tests on 54 crystals with direct gaps over 1.2 eV, it missed the refractive index measured below the gap by 3% on average, while Abbe numbers were about a quarter too high, and absorption near the edge was often only half the measured."}, "notes": ["Local fields would lower the index and the absorption most for light polarised perpendicular to its layers. In our tests on four layered semiconductors, that index less the one within the layers was 0.2 to 0.6 too high, so a large birefringence may be half the real one, and a small one many times too small or of the wrong sign.", "Coordinates of k are in the reciprocal axes of the conventional cell.", "The remaining notes are on the crystal's structure and ground state.", "The gap in r²SCAN+rVV10 is typically 20 to 30% too narrow, by our tests."], "structure": {"cell": {"a": 10.746, "b": 6.477, "c": 14.363, "beta": 100.43}, "sites": [["Na", "4c", 0.1442, -0.002, 0.9748], ["C", "4c", 0.0427, 0.8678, 0.6962], ["C", "4c", 0.0972, 0.8837, 0.3361], ["C", "4c", 0.1398, 0.4165, 0.5971], ["C", "4c", 0.146, 0.9651, 0.4252], ["C", "4c", 0.1854, 0.8204, 0.2805], ["C", "4c", 0.1851, 0.3377, 0.6866], ["C", "4c", 0.2247, 0.4803, 0.5407], ["O", "2a", 0, 0.2732, 0], ["O", "4c", 0.0593, 0.8691, 0.1061], ["O", "4c", 0.2068, 0.6738, 0.9093], ["O", "4c", 0.2457, 0.1625, 0.8666], ["N", "4c", 0.0422, 0.529, 0.1683], ["H", "4c", 0.0165, 0.3663, 0.0546], ["H", "4c", 0.0385, 0.4295, 0.5734], ["H", "4c", 0.071, 0.7079, 0.7114], ["H", "4c", 0.0739, 0.955, 0.7612], ["H", "4c", 0.0929, 0.9259, 0.6421], ["H", "4c", 0.0803, 0.0181, 0.469], ["H", "4c", 0.1202, 0.2902, 0.7318], ["H", "4c", 0.1278, 0.6098, 0.8774], ["H", "4c", 0.1916, 0.5422, 0.4704], ["H", "4c", 0.2527, 0.7074, 0.8591], ["S", "4c", 0.1374, 0.7171, 0.1648], ["Cl", "4c", 0.1159, 0.3354, 0.2445]], "relaxed_in": "r²SCAN+rVV10", "starting_structure": "a measured one from the Crystallography Open Database"}, "values": {"refractive_index_at_long_wavelengths": 1.72, "electronic_permittivity": 2.94, "refractive_index_at_589_nm": 1.75, "refractive_index_at_589_nm_by_polarisation": {"along b": 1.67, "at 34° from c": 1.75, "at 45° from a": 1.82}, "birefringence_at_long_wavelengths": 0.133, "birefringence_at_589_nm": 0.149, "abbe_number": 31, "onset_of_direct_absorption_at_1_per_μm_eV": 4.76, "onset_above_band_gap_eV": 0.04, "onset_of_direct_absorption_at_10_per_μm_eV": 4.83, "direct_absorption_at_589_nm_per_μm": 0, "efficiency_of_an_ideal_solar_cell_0.5_μm_thick_by_direct_absorption_percent": 0.0}, "ground_state": {"method": "r²SCAN+rVV10", "program": "dft", "energy_above_hull_meV_per_atom": 270, "magnetic_order": "none"}, "notes_on_the_results": {"notes": ["Every transition is moved up by 1.02 eV, which makes the least direct gap 4.76 eV, as in HSE06. The band gap in HSE06 is 4.73 eV, and without phonons nothing is absorbed between the two.", "The transition across r²SCAN+rVV10's least direct gap, at a point near k = (0.38, 0, 0.2), is weak: its Kane energy 2|p|²/m is 0.12 eV, as a mean over polarisations. That is summed over the 2 transitions within about 0.03 eV of the lowest. The first transition at that point whose mean Kane energy is 1 eV or more lies 0.78 eV higher. But absorption is strong just above that gap, so the transition across the least direct gap doesn't describe the edge.", "Some polarisation reaches 1 per μm at 4.76 eV, and at 5.21 eV all of them do, a spread of 0.45 eV. The first polarisation lies at 21° from c and the last at 26° from a, 74° apart. In between, the strongest absorption falls back to 0.37 per μm, at 5.10 eV.", "Up to 12 eV, the mean ε₂, smoothed, has peaks of 0.65 at 4.9 eV, 3.3 at 6.1 eV and 2.0 at 9.1 eV.", "The onsets share the error of HSE06's gap. In our tests on crystals other than halides to which it gave 4 to 6 eV, HSE06 missed 14 measured band gaps by 0.4 eV on average, nearly always too narrow, and 28 edges of absorption by as much, either way.", "The remaining notes are on the crystal's structure and ground state.", "Its volume ends 5% smaller than in the measured structure from which it began. The calculation leaves out thermal and zero-point expansion."]}, "run_times": {"this_property": ["HSE06 single point with band energies (49 atoms, 15 k-points, bands at 8 k-points): 87 s on 16 vCPUs (AMD EPYC).", "r²SCAN+rVV10 single point with independent-particle optics, 2 runs (49 atoms, 36 k-points): 44 s (1 k-point for the optics, 75 empty bands) and 4.6 min (119 empty bands) on 16 vCPUs (AMD EPYC).", "Together these used 1.8 vCPU-hours."]}}